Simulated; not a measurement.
{"formula": "CsTi2(PO3F)2(PO4)F2", "space_group": "P2/c", "property": "refractive index and optical absorption", "method": {"name": "r²SCAN by independent particles, moved to HSE06's gap, without excitons, local fields, phonons or spin–orbit coupling", "program": "dft", "known_error": "In our tests on 54 crystals with direct gaps over 1.2 eV, it missed the refractive index measured below the gap by 3% on average, while Abbe numbers were about a quarter too high, and absorption near the edge was often only half the measured."}, "notes": ["The onsets share the error of HSE06's gap. In our tests on 35 oxides of early transition metals to which it gave over 4 eV, HSE06's gap was always wider than the measured one, mostly an edge of absorption, by 1.0 eV on average.", "The remaining notes are on the crystal's structure and ground state.", "In a wide-gap oxide of Ti, V, Nb, Ta, Mo or W, the gap in r²SCAN is typically 0 to 15% below the measured edge of absorption, by our tests."], "structure": {"cell": {"a": 8.579, "b": 8.425, "c": 8.795, "beta": 93.87}, "sites": [["Cs", "2e", 0, 0.1001, 0.25], ["Ti", "4g", 0.3403, 0.2451, 0.9618], ["P", "2f", 0.5, 0.0404, 0.25], ["P", "4g", 0.3057, 0.3929, 0.5996], ["O", "4g", 0.2702, 0.4345, 0.0654], ["O", "4g", 0.3068, 0.3586, 0.7677], ["O", "4g", 0.4073, 0.0616, 0.8556], ["O", "4g", 0.3818, 0.1435, 0.1561], ["O", "4g", 0.4434, 0.3284, 0.5218], ["F", "4g", 0.1404, 0.1682, 0.9486], ["F", "4g", 0.1623, 0.3001, 0.5257]], "relaxed_in": "r²SCAN", "starting_structure": "a calculated one from the Materials Project"}, "values": {"refractive_index_at_long_wavelengths": 1.64, "electronic_permittivity": 2.68, "refractive_index_at_589_nm": 1.67, "refractive_index_at_589_nm_by_polarisation": {"nearly perpendicular to the bc plane": 1.63, "along b": 1.68, "at 10° from c": 1.69}, "birefringence_at_long_wavelengths": 0.053, "birefringence_at_589_nm": 0.063, "abbe_number": 28, "onset_of_direct_absorption_at_1_per_μm_eV": 4.82, "onset_above_band_gap_eV": 0.16, "onset_of_direct_absorption_at_10_per_μm_eV": 4.94, "direct_absorption_at_589_nm_per_μm": 0, "efficiency_of_an_ideal_solar_cell_0.5_μm_thick_by_direct_absorption_percent": 0.0}, "ground_state": {"method": "r²SCAN", "program": "dft", "energy_above_hull_meV_per_atom": 0, "magnetic_order": "none"}, "notes_on_the_results": {"notes": ["Every transition is moved up by 1.30 eV, which makes the least direct gap 4.66 eV, as in HSE06. That is also its band gap.", "The transition across r²SCAN's least direct gap, at Γ, is forbidden or nearly so: its Kane energy 2|p|²/m is under 0.01 eV. The first transition at that point whose mean Kane energy is 1 eV or more lies 0.58 eV higher.", "Some polarisation reaches 1 per μm at 4.81 eV, and at 5.10 eV all of them do, a spread of 0.29 eV. The first polarisation lies along c and the last at 7° from a, 81° apart.", "Up to 12 eV, the mean ε₂, smoothed by 0.1 eV, has peaks of 2.3 at 5.3 eV, 2.7 at 5.8 eV, 1.3 at 9.5 eV and 1.7 at 11.0 eV."]}, "run_times": {"this_property": ["HSE06 single point with band energies (40 atoms, 12 k-points, bands at 8 k-points): 37 s on 16 vCPUs (AMD EPYC).", "r²SCAN single point with independent-particle optics (40 atoms, 36 k-points, 18-point k-mesh for the optics, 286 bands, k·p interpolation between the k-points): 41 s on 16 vCPUs (AMD EPYC).", "r²SCAN single point with independent-particle optics (40 atoms, 36 k-points, 1 k-point for the optics, 86 empty bands): 33 s on 16 vCPUs (AMD EPYC).", "Together these used 30 vCPU-minutes."]}}